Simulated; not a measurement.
{"formula": "InPF6", "space_group": "R-3m", "property": "refractive index and optical absorption", "method": {"name": "r²SCAN by independent particles, moved to HSE06's gap, without excitons, local fields, phonons or spin–orbit coupling", "program": "dft", "known_error": "In our tests on 54 crystals with direct gaps over 1.2 eV, it missed the refractive index measured below the gap by 3% on average, while Abbe numbers were about a quarter too high, and absorption near the edge was often only half the measured."}, "notes": ["The onsets rest on HSE06's gap, which is too narrow in such halides, and leave out excitons, which lower a real edge and so take back part of that error. In our tests on five, that gap lay from 1.5 eV under the measured edge of absorption to 0.3 above it.", "Coordinates of k are in the reciprocal axes of the conventional cell.", "The remaining notes are on the crystal's structure and ground state.", "The gap of a halide in r²SCAN is typically 25 to 35% too narrow, by our tests."], "values": {"refractive_index_at_long_wavelengths": 1.55, "electronic_permittivity": 2.42, "refractive_index_at_589_nm": 1.58, "refractive_index_at_589_nm_by_polarisation": {"across c": 1.57, "along c": 1.59}, "birefringence_at_long_wavelengths": 0.01, "birefringence_at_589_nm": 0.013, "abbe_number": 34, "onset_of_direct_absorption_at_1_per_μm_eV": 6.01, "onset_above_band_gap_eV": 0.32, "onset_of_direct_absorption_at_10_per_μm_eV": 6.19, "direct_absorption_at_589_nm_per_μm": 0, "efficiency_of_an_ideal_solar_cell_0.5_μm_thick_by_direct_absorption_percent": 0.0}, "structure": {"cell": {"a": 5.368, "c": 14.434}, "sites": [["In", "3a", 0, 0, 0], ["P", "3b", 0, 0, 0.5], ["F", "18h", 0.1422, 0.8578, 0.4353]], "relaxed_in": "r²SCAN", "starting_structure": "a calculated one, made by putting other elements into a structure from the Materials Project or the Crystallography Open Database and relaxing it with the learned potential PET-OMat"}, "ground_state": {"method": "r²SCAN", "program": "dft", "energy_above_hull_meV_per_atom": 34, "magnetic_order": "none"}, "notes_on_the_results": {"notes": ["Every transition is moved up by 0.74 eV, which makes the least direct gap 6.01 eV, as in HSE06. The band gap in HSE06 is 5.69 eV, and without phonons nothing is absorbed between the two.", "The transition across r²SCAN's least direct gap, at the zone-boundary point k = (0, 0, 1.5), is allowed: its Kane energy 2|p|²/m is 2.84 eV, as a mean over polarisations (0.00 across c and 8.5 along c).", "Some polarisation reaches 1 per μm at 6.01 eV, and at 6.17 eV all of them do, a spread of 0.15 eV. By axis, it is first reached at 6.17 eV across c and 6.01 eV along c.", "Up to 13 eV, the mean ε₂, smoothed, has peaks of 4.7 at 7.0 eV, 1.3 at 9.8 eV and 0.73 at 10.9 eV."]}, "run_times": {"this_property": ["HSE06 single point with band energies (8 atoms, 50 k-points, bands at 2 k-points): 13 s on 16 vCPUs (AMD EPYC).", "r²SCAN single point with independent-particle optics, 2 runs (8 atoms, 162 k-points): 6 s (1 k-point for the optics, 17 empty bands) and 3.4 min (26 empty bands) on 4 vCPUs (AMD EPYC).", "Together these used 17 vCPU-minutes."]}}